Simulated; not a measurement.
{"formula": "Ag2HgSnS4", "space_group": "I-42m", "property": "pair of antisites", "of": {"defect": "Ag and Hg on each other's sites", "charge": 0}, "method": {"name": "r²SCAN+rVV10 supercell, relaxed in a fixed cell", "program": "dft", "known_error": "It wasn't checked against measurement; in our tests larger cells changed it by up to 0.52 eV, and may change it by more where the two atoms aren't neighbours or leave their sites."}, "notes": ["Two nearby atoms of unlike elements, from among Ag, Hg and Sn, were exchanged in a supercell of 64 atoms that repeats every 11.4 Å, and all atoms were relaxed in the fixed cell.", "Only the neutral defect was calculated, though in a crystal with a gap a charged one may cost less.", "The values leave out spin–orbit coupling.", "The remaining notes are on the crystal's structure and ground state.", "r²SCAN+rVV10 puts Cu's and Ag's filled d levels too high, so such a compound's gap is typically 0.6 to 1.1 eV too narrow, and can close."], "structure": {"cell": {"a": 5.719, "c": 11.889}, "sites": [["Ag", "4d", 0, 0.5, 0.25], ["Hg", "2a", 0, 0, 0], ["Sn", "2b", 0, 0, 0.5], ["S", "8i", 0.2385, 0.2385, 0.3772]], "relaxed_in": "r²SCAN+rVV10", "starting_structure": "a calculated one from the Alexandria database"}, "values": {"energy_to_exchange_two_nearby_atoms_eV": 0.18}, "ground_state": {"method": "r²SCAN+rVV10", "program": "dft", "energy_above_hull_meV_per_atom": 21, "magnetic_order": "none"}, "notes_on_the_results": {"notes": ["The cheapest pair is Ag–Hg (4.12 Å), whose exchange takes 0.18 eV.", "The mean distance to the atoms that were nearest to each site goes from 2.53 to 2.57 Å with Hg on Ag's site (4 S) and from 2.57 to 2.54 Å with Ag on Hg's site (4 S).", "The crystal's gap in r²SCAN+rVV10 is 0.27 eV, and the swap leaves no level deep in it, and no free electrons or holes.", "A learned potential (PET-OMat) gave DFT its first guesses, and found no other low minimum by pushing the atoms around this pair, leaving aside any in which it goes back. Also relaxed: Hg–Sn (4.04 Å), 0.98 eV higher. A further pair was relaxed only with that potential, which puts Ag–Sn (4.12 Å) higher, though it can misrank them."]}, "run_times": {"this_property": ["The learned potential PET-OMat, relaxations of a supercell with an antisite pair (64 atoms, 3 defect positions): 27 s on 16 vCPUs (Intel Xeon).", "r²SCAN+rVV10 relaxation in a fixed cell, 3 runs (64 atoms, 9 k-points): from 52 s (5 steps) to 71 s (8 steps) on 16 vCPUs (AMD EPYC), summing to 2.9 min.", "r²SCAN+rVV10 single point, 6 runs (64 atoms): from 49 s (9 k-points, spin-polarised) to 1.9 min (32 k-points) on 16 vCPUs (AMD EPYC), summing to 7.8 min.", "r²SCAN+rVV10 single point (8 atoms, 72 k-points): 9 s on 4 vCPUs (AMD EPYC).", "Together these used 3.0 vCPU-hours.", "Its runs, timed or not, include those on the perfect crystal."]}}